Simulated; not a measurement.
{"formula": "Ba3ZnSb2O9", "space_group": "P6_3/mmc", "property": "thermal expansion", "method": {"name": "the quasi-harmonic approximation to first order (Grüneisen's relation), by finite displacements in r²SCAN", "program": "The DFT code for the forces and stresses, with our own scripts for the phonons and their sums", "known_error": "In our test of r²SCAN on 31 insulators without moments, mostly simple and all bonded in three dimensions, the mean coefficient near 300 K was typically 9% from the measured one, and nine in ten were within 20%, while the seven whose axes were compared, all uniaxial, were typically 1 × 10⁻⁶/K off along an axis and 4 at worst, which a crystal that expands more may exceed."}, "notes": ["The phonons are frozen waves at 2 special wavevectors, in supercells of up to 60 atoms, with the crystal pulled and pushed by up to 0.8%.", "The modes and the stiffness are kept as at 0 K, so above 300 K a real crystal's coefficient usually rises further than these do.", "The full quasi-harmonic approximation, which lets the crystal soften as it swells, tends to overshoot in insulators. Here the full approximation takes each frequency as a straight line in the strain. In our test on seven cubic crystals, a fifth to a third of its rise over the first-order value came from that simplification.", "The listed modes are at the volume of 0 K, and their Grüneisen parameters are for pressure from all sides. A single mode's is less sure than a group's, above all at a low frequency.", "Left out are defects, melting and other changes of phase, and any anharmonicity beyond the modes' shift with strain.", "A mean coefficient is over the directions, and at one temperature unless a range is named. The bulk moduli are Reuss's bound. Those at 0 and 300 K are the static lattice's at those temperatures' volumes, so they have only the softening that comes from swelling. The modes are grouped by frequency, and their Grüneisen parameters are weighted by heat capacity. Those, the thermal pressures and any compliances are at the volume of 0 K with zero-point motion, and the mean coefficient is the thermal pressure over three times the modulus there.", "The values leave out spin–orbit coupling.", "The remaining notes are on the crystal's structure and ground state.", "The gap in r²SCAN is typically 20 to 30% too narrow, by our tests."], "caution": "Some of these results are doubtful; see the notes after them.", "structure": {"cell": {"a": 5.865, "c": 14.493}, "sites": [["Ba", "2b", 0, 0, 0.25], ["Ba", "4f", "1/3", "2/3", 0.088], ["Zn", "2a", 0, 0, 0], ["Sb", "4f", "1/3", "2/3", 0.6516], ["O", "6h", 0.5185, 0.037, 0.25], ["O", "12k", 0.1693, 0.3386, 0.5841]], "relaxed_in": "r²SCAN", "starting_structure": "a measured one from the Crystallography Open Database"}, "values": {"mean_linear_expansion_at_300_K_1e-6_per_K": 12.9, "expansion_by_axis_at_300_K_1e-6_per_K": {"a": 14.9, "b": 14.9, "c": 9.0}, "thermal_pressure_by_axis_at_300_K_MPa_per_K": {"a": 4.5, "b": 4.5, "c": 3.8}, "compliances_at_0_K_per_TPa": {"S11 + S12": 4.18, "S13": -1.08, "S33": 4.92}, "mean_linear_expansion_by_temperature_1e-6_per_K": {"100 K": 8.8, "200 K": 11.7, "300 K": 12.9, "400 K": 13.5, "500 K": 13.9, "700 K": 14.2, "1000 K": 14.4, "1300 K": null}, "mean_linear_expansion_from_300_to_1000_K_1e-6_per_K": 14.0, "fully_quasi_harmonic_expansion_at_300_K_1e-6_per_K": 14.1, "mean_gruneisen_parameter_at_300_K": 1.84, "mean_frequency_by_third_of_the_modes_cm-1": {"lowest": 98, "middle": 238, "highest": 545}, "gruneisen_parameter_by_third_of_the_modes": {"lowest": 2.9, "middle": 1.3, "highest": 0.9}, "part_of_mean_expansion_by_third_of_the_modes_1e-6_per_K": {"lowest": 8.0, "middle": 3.4, "highest": 1.5}, "thermal_pressure_at_300_K_MPa_per_K": 4.3, "zero_point_swelling_percent_of_volume": 0.68, "volume_at_300_K_Å3_per_atom": 14.61, "density_at_300_K_g_per_cm3": 6.55, "static_bulk_modulus_GPa": 115, "bulk_modulus_at_0_K_GPa": 112, "bulk_modulus_at_300_K_GPa": 108, "heat_capacity_at_constant_pressure_at_300_K_J_per_K_mol_atoms": 20.9, "specific_heat_at_300_K_J_per_g_K": 0.362, "calculated_wavevectors": [{"at": "A", "percent_of_zone": 25.0, "modes_as_cm-1_and_gruneisen_parameter": [[27, 3.1], [27, 3.1], [27, 3.1], [27, 3.1], [50, 4.0], [50, 4.0], [50, 4.0], [50, 4.0], [64, 1.6], [64, 1.6], [80, 4.3], [80, 4.3], [85, 2.4], [85, 2.4], [91, 2.7], [91, 2.7], [101, 3.3], [101, 3.3], [101, 3.3], [101, 3.3], [106, 3.0], [106, 3.0], [106, 3.0], [106, 3.0], [118, 3.3], [118, 3.3], [118, 3.3], [118, 3.3], [126, 1.9], [126, 1.9], [157, 1.7], [157, 1.7], [168, 2.9], [168, 2.9], [168, 2.9], [168, 2.9], [174, 1.27], [174, 1.27], [174, 1.27], [174, 1.27], [192, 1.78], [192, 1.78], [218, 1.22], [218, 1.22], [218, 1.22], [218, 1.22], [232, 1.6], [232, 1.6], [271, 0.74], [271, 0.74], [271, 0.74], [271, 0.74], [285, 0.92], [285, 0.92], [310, 0.77], [310, 0.77], [310, 0.77], [310, 0.77], [367, 0.56], [367, 0.56], [385, 0.47], [385, 0.47], [385, 0.47], [385, 0.47], [393, 0.54], [393, 0.54], [413, 1.01], [413, 1.01], [413, 1.01], [413, 1.01], [486, 0.51], [486, 0.51], [486, 0.51], [486, 0.51], [579, 0.71], [579, 0.71], [602, 1.68], [602, 1.68], [602, 1.68], [602, 1.68], [610, 0.41], [610, 0.41], [645, 1.56], [645, 1.56], [645, 1.56], [645, 1.56], [723, 1.25], [723, 1.25], [746, 1.22], [746, 1.22]]}, {"at": "L", "percent_of_zone": 75.0, "modes_as_cm-1_and_gruneisen_parameter": [[66, 2.9], [66, 2.9], [67, 3.0], [67, 3.0], [72, 3.2], [72, 3.2], [77, 2.9], [77, 2.9], [81, 3.2], [81, 3.2], [85, 2.6], [85, 2.6], [89, 3.3], [89, 3.3], [100, 2.5], [100, 2.5], [102, 2.4], [102, 2.4], [105, 2.9], [105, 2.9], [122, 2.8], [122, 2.8], [131, 2.4], [131, 2.4], [141, 1.9], [141, 1.9], [146, 3.3], [146, 3.3], [153, 2.5], [153, 2.5], [161, 1.7], [161, 1.7], [163, 2.2], [163, 2.2], [170, 2.24], [170, 2.24], [181, 2.05], [181, 2.05], [213, 1.4], [213, 1.4], [222, 1.28], [222, 1.28], [225, 1.41], [225, 1.41], [237, 1.14], [237, 1.14], [253, 1.02], [253, 1.02], [256, 0.8], [256, 0.8], [264, 1.38], [264, 1.38], [288, 0.58], [288, 0.58], [295, 0.74], [295, 0.74], [302, 0.81], [302, 0.81], [354, 0.49], [354, 0.49], [360, 0.68], [360, 0.68], [391, 0.47], [391, 0.47], [416, 0.98], [416, 0.98], [446, 0.62], [446, 0.62], [448, 0.9], [448, 0.9], [483, 0.52], [483, 0.52], [484, 0.92], [484, 0.92], [538, 0.61], [538, 0.61], [596, 0.41], [596, 0.41], [602, 1.68], [602, 1.68], [647, 1.55], [647, 1.55], [652, 1.55], [652, 1.55], [676, 1.28], [676, 1.28], [707, 1.26], [707, 1.26], [744, 1.26], [744, 1.26]]}]}, "measured": ["Measured: volume 14.29 Å³/atom (diffraction)."], "ground_state": {"method": "r²SCAN", "program": "dft", "energy_above_hull_meV_per_atom": 0, "magnetic_order": "none"}, "notes_on_the_results": {"notes": ["As a check, a set that samples the zone more coarsely (one special wavevector, in a supercell of 60 atoms) gives a mean coefficient of 12.7 × 10⁻⁶/K and a mean Grüneisen parameter of 1.81, both at 300 K. Along an axis the two sets' coefficients differ by up to 0.5 × 10⁻⁶/K. Both sets were chosen by the learned potentials PET-MAD and PET-OMat, which give 13.1 and 16.7 × 10⁻⁶/K for the mean coefficient at 300 K, on structures that the potentials relaxed and DFT didn't.", "By 1300 K its length along an axis has changed by over 1.7%, beyond which this first-order theory isn't trusted. At face value, and if the crystal stays solid, its mean coefficient is 14.5 × 10⁻⁶/K at 1300 K, which isn't counted as a result.", "In the coarser set of wavevectors, the Grüneisen parameters of the groups of modes differ by up to 0.12, and their mean frequencies by up to 4%.", "No mode at these wavevectors has a negative Grüneisen parameter.", "In DFT the crystal has no imaginary mode at the wavevectors that were calculated for these numbers, near the volume that zero-point motion gives it. It is stable throughout the zone in the learned potentials PET-MAD and PET-OMat, on structures that the potentials relaxed and DFT didn't. But in the learned potential PET-OMAD, which relaxes the structure in place of DFT, the crystal has an imaginary mode of 33i cm⁻¹ at rest or under a slight strain. None of the distortions that DFT tried, which a separate search in learned potentials chose and which were frozen in with nothing relaxed, lowers its energy by as much as 0.3 meV per atom. If it has a very soft mode after all, so few wavevectors miss what that adds.", "A separate calculation of its harmonic spectrum, by frozen waves, found no imaginary mode at its own wavevectors."]}, "run_times": {"this_property": ["The learned potential PET-OMAD, relaxation, and quasi-harmonic phonons in supercells (30-atom unit cell): 8.6 min on 4 vCPUs (AMD EPYC).", "The learned potential PET-MAD, relaxation, and quasi-harmonic phonons in supercells (30-atom unit cell): 15 min on 4 vCPUs (AMD EPYC).", "The learned potential PET-OMat, relaxation, and quasi-harmonic phonons in supercells (30-atom unit cell): 8.5 min on 4 vCPUs (AMD EPYC).", "The learned potential PET-MAD, search for soft phonons and shears in small supercells, with nothing relaxed (30-atom unit cell, 4 irreducible q-points): 72 s on 4 vCPUs (AMD EPYC).", "The learned potential PET-OMat, search for soft phonons and shears in small supercells, with nothing relaxed (30-atom unit cell, 4 irreducible q-points): 43 s on 4 vCPUs (AMD EPYC).", "r²SCAN single point, 145 runs: from 8 s (30 atoms, 147 k-points) to 76 s (60 atoms, 24 k-points) on 16 vCPUs, summing to 91 min.", "r²SCAN single point, 20 runs (30 atoms, 81 k-points): 26 to 62 s each on 4 vCPUs (Intel Xeon), summing to 12 min.", "Together these used 27 vCPU-hours."]}}